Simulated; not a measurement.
{"formula": "NaH2AsO4·H2O", "space_group": "P2_1/m", "property": "infrared spectrum", "method": {"name": "r²SCAN+rVV10, from the harmonic vibrations at Γ and the Born charges, with the response to a field in r²SCAN", "program": "dft", "known_error": "In our tests of r²SCAN on 200 measured infrared and Raman lines of 41 crystals, half of the frequencies were within 1.6% and nine in ten within 7%, soft ones worst, but no intensity was compared with a measurement."}, "notes": ["By symmetry, the optical modes are 18Ag + 12Bg, seen in Raman spectra alone; and 14Au + 19Bu, seen in infrared spectra alone.", "Only a few kinds of bond are examined in naming a mode's motion, so it may also stretch others.", "The lines are at their harmonic, transverse frequencies. Stability away from Γ wasn't calculated. Intensities are areas, averaged over directions and for a mole of the formula as it's written. A relative one has the largest as 100, and is null where symmetry forbids the line. Brackets give the direction of the field that is absorbed. Only the main shares of the kinetic energy are given.", "The remaining notes are on the crystal's structure and ground state.", "The gap in r²SCAN+rVV10 is typically 20 to 30% too narrow, by our tests."], "caution": "Some of these results are doubtful; see the notes after them.", "structure": {"cell": {"a": 5.353, "b": 7.06, "c": 5.844, "beta": 92.54}, "sites": [["Na", "2a", 0, 0, 0], ["H", "2e", 0.3256, 0.25, 0.7946], ["H", "2e", 0.4542, 0.25, 0.0387], ["H", "4f", 0.2526, 0.059, 0.415], ["As", "2e", 0.6882, 0.25, 0.4775], ["O", "2e", 0.2905, 0.25, 0.9581], ["O", "2e", 0.3746, 0.25, 0.5013], ["O", "2e", 0.7728, 0.25, 0.2097], ["O", "4f", 0.1926, 0.5682, 0.3542]], "relaxed_in": "r²SCAN+rVV10", "starting_structure": "a measured one, of the deuterated compound, from the Crystallography Open Database"}, "values": {"infrared_active_lines": 33, "strongest_line_cm-1": 2724, "its_intensity_km_per_mol": 5692, "total_intensity_km_per_mol": 11885, "highest_polar_longitudinal_frequency_cm-1": 3558, "lines": [{"frequency_cm-1": 73, "symmetry": "Au (∥ b)", "relative_intensity": 0, "raman_active": false, "kinetic_energy": "O 62%, Na 27%"}, {"frequency_cm-1": 93, "symmetry": "Ag", "relative_intensity": null, "raman_active": true, "kinetic_energy": "O 54%, As 45%", "motion": "shifts H₂AsO₄ groups"}, {"frequency_cm-1": 99, "symmetry": "Bg", "relative_intensity": null, "raman_active": true, "kinetic_energy": "O 78%, As 19%", "motion": "turns H₂AsO₄ groups"}, {"frequency_cm-1": 101, "symmetry": "Bu (⊥ b)", "relative_intensity": 0, "raman_active": false, "kinetic_energy": "O 68%, Na 27%"}, {"frequency_cm-1": 116, "symmetry": "Au (∥ b)", "relative_intensity": 0, "raman_active": false, "kinetic_energy": "Na 89%"}, {"frequency_cm-1": 123, "symmetry": "Ag", "relative_intensity": null, "raman_active": true, "kinetic_energy": "O 51%, As 47%", "motion": "shifts H₂AsO₄ groups"}, {"frequency_cm-1": 124, "symmetry": "Au (∥ b)", "relative_intensity": 0, "raman_active": false, "kinetic_energy": "O 64%, Na 27%"}, {"frequency_cm-1": 137, "symmetry": "Bu (⊥ b)", "relative_intensity": 0, "raman_active": false, "kinetic_energy": "O 62%, Na 27%"}, {"frequency_cm-1": 141, "symmetry": "Bg", "relative_intensity": null, "raman_active": true, "kinetic_energy": "O 66%, As 32%"}, {"frequency_cm-1": 158, "symmetry": "Ag", "relative_intensity": null, "raman_active": true, "kinetic_energy": "O 85%"}, {"frequency_cm-1": 175, "symmetry": "Bu (⊥ b)", "relative_intensity": 0, "raman_active": false, "kinetic_energy": "Na 76%, O 21%"}, {"frequency_cm-1": 177, "symmetry": "Bg", "relative_intensity": null, "raman_active": true, "kinetic_energy": "O 87%", "motion": "shifts H₂O groups"}, {"frequency_cm-1": 187, "symmetry": "Au (∥ b)", "relative_intensity": 0, "raman_active": false, "kinetic_energy": "Na 55%, O 42%"}, {"frequency_cm-1": 200, "symmetry": "Ag", "relative_intensity": null, "raman_active": true, "kinetic_energy": "O 81%", "motion": "shifts H₂O groups"}, {"frequency_cm-1": 202, "symmetry": "Bg", "relative_intensity": null, "raman_active": true, "kinetic_energy": "O 82%", "motion": "turns H₂AsO₄ groups"}, {"frequency_cm-1": 224, "symmetry": "Bu (⊥ b)", "relative_intensity": 0, "raman_active": false, "kinetic_energy": "O 67%, Na 21%", "motion": "shifts H₂O groups"}, {"frequency_cm-1": 236, "symmetry": "Bu (⊥ b)", "relative_intensity": 1, "raman_active": false, "kinetic_energy": "Na 81%"}, {"frequency_cm-1": 242, "symmetry": "Au (∥ b)", "relative_intensity": 0, "raman_active": false, "kinetic_energy": "Na 56%, O 43%"}, {"frequency_cm-1": 250, "symmetry": "Au (∥ b)", "relative_intensity": 2, "raman_active": false, "kinetic_energy": "O 78%, Na 19%"}, {"frequency_cm-1": 271, "symmetry": "Ag", "relative_intensity": null, "raman_active": true, "kinetic_energy": "O 84%", "motion": "shifts H₂O groups"}, {"frequency_cm-1": 295, "symmetry": "Bu (⊥ b)", "relative_intensity": 0, "raman_active": false, "kinetic_energy": "O 56%, Na 29%"}, {"frequency_cm-1": 297, "symmetry": "Bg", "relative_intensity": null, "raman_active": true, "kinetic_energy": "O 93%", "motion": "bends H₂AsO₄ groups"}, {"frequency_cm-1": 307, "symmetry": "Ag", "relative_intensity": null, "raman_active": true, "kinetic_energy": "O 78%, As 15%", "motion": "bends H₂AsO₄ groups"}, {"frequency_cm-1": 323, "symmetry": "Bu (⊥ b)", "relative_intensity": 2, "raman_active": false, "kinetic_energy": "O 79%", "motion": "bends H₂AsO₄ groups"}, {"frequency_cm-1": 336, "symmetry": "Au (∥ b)", "relative_intensity": 4, "raman_active": false, "kinetic_energy": "O 87%"}, {"frequency_cm-1": 338, "symmetry": "Ag", "relative_intensity": null, "raman_active": true, "kinetic_energy": "O 92%", "motion": "bends H₂AsO₄ groups"}, {"frequency_cm-1": 359, "symmetry": "Au (∥ b)", "relative_intensity": 2, "raman_active": false, "kinetic_energy": "O 65%, As 24%", "motion": "bends H₂AsO₄ groups"}, {"frequency_cm-1": 373, "symmetry": "Bu (⊥ b)", "relative_intensity": 2, "raman_active": false, "kinetic_energy": "O 79%, As 16%", "motion": "bends H₂AsO₄ groups"}, {"frequency_cm-1": 398, "symmetry": "Ag", "relative_intensity": null, "raman_active": true, "kinetic_energy": "O 83%", "motion": "bends H₂AsO₄ groups"}, {"frequency_cm-1": 423, "symmetry": "Bu (⊥ b)", "relative_intensity": 0, "raman_active": false, "kinetic_energy": "O 82%", "motion": "bends H₂AsO₄ groups"}, {"frequency_cm-1": 443, "symmetry": "Bg", "relative_intensity": null, "raman_active": true, "kinetic_energy": "O 88%", "motion": "bends H₂AsO₄ groups"}, {"frequency_cm-1": 635, "symmetry": "Au (∥ b)", "relative_intensity": 3, "raman_active": false, "kinetic_energy": "H 96%", "motion": "turns H₂O groups"}, {"frequency_cm-1": 653, "symmetry": "Ag", "relative_intensity": null, "raman_active": true, "kinetic_energy": "H 95%", "motion": "turns H₂O groups"}, {"frequency_cm-1": 658, "symmetry": "Bu (⊥ b)", "relative_intensity": 3, "raman_active": false, "kinetic_energy": "H 95%", "motion": "turns H₂O groups"}, {"frequency_cm-1": 686, "symmetry": "Bg", "relative_intensity": null, "raman_active": true, "kinetic_energy": "H 95%", "motion": "turns H₂O groups"}, {"frequency_cm-1": 743, "symmetry": "Au (∥ b)", "relative_intensity": 2, "raman_active": false, "kinetic_energy": "H 95%", "motion": "turns H₂O groups"}, {"frequency_cm-1": 748, "symmetry": "Bg", "relative_intensity": null, "raman_active": true, "kinetic_energy": "H 69%, O 26%", "motion": "turns H₂O groups"}, {"frequency_cm-1": 757, "symmetry": "Bu (⊥ b)", "relative_intensity": 2, "raman_active": false, "kinetic_energy": "O 86%", "motion": "stretches As–O symmetrically"}, {"frequency_cm-1": 767, "symmetry": "Ag", "relative_intensity": null, "raman_active": true, "kinetic_energy": "O 80%, As 19%", "motion": "stretches As–O"}, {"frequency_cm-1": 769, "symmetry": "Au (∥ b)", "relative_intensity": 3, "raman_active": false, "kinetic_energy": "O 79%, As 18%", "motion": "stretches As–O antisymmetrically"}, {"frequency_cm-1": 782, "symmetry": "Ag", "relative_intensity": null, "raman_active": true, "kinetic_energy": "O 92%", "motion": "stretches As–O"}, {"frequency_cm-1": 809, "symmetry": "Bu (⊥ b)", "relative_intensity": 5, "raman_active": false, "kinetic_energy": "O 80%, As 19%", "motion": "stretches As–O"}, {"frequency_cm-1": 814, "symmetry": "Bg", "relative_intensity": null, "raman_active": true, "kinetic_energy": "O 59%, H 27%", "motion": "stretches As–O antisymmetrically"}, {"frequency_cm-1": 871, "symmetry": "Au (∥ b)", "relative_intensity": 1, "raman_active": false, "kinetic_energy": "H 96%", "motion": "bends H₂AsO₄ groups"}, {"frequency_cm-1": 892, "symmetry": "Bg", "relative_intensity": null, "raman_active": true, "kinetic_energy": "H 95%", "motion": "bends H₂AsO₄ groups"}, {"frequency_cm-1": 897, "symmetry": "Bu (⊥ b)", "relative_intensity": 4, "raman_active": false, "kinetic_energy": "O 76%, As 17%", "motion": "stretches As–O"}, {"frequency_cm-1": 901, "symmetry": "Ag", "relative_intensity": null, "raman_active": true, "kinetic_energy": "O 80%, As 19%", "motion": "stretches As–O"}, {"frequency_cm-1": 907, "symmetry": "Bu (⊥ b)", "relative_intensity": 7, "raman_active": false, "kinetic_energy": "H 83%", "motion": "bends H₂AsO₄ groups"}, {"frequency_cm-1": 928, "symmetry": "Ag", "relative_intensity": null, "raman_active": true, "kinetic_energy": "H 94%", "motion": "bends H₂AsO₄ groups"}, {"frequency_cm-1": 1262, "symmetry": "Au (∥ b)", "relative_intensity": 0, "raman_active": false, "kinetic_energy": "H 94%", "motion": "bends H₂AsO₄ groups"}, {"frequency_cm-1": 1276, "symmetry": "Bg", "relative_intensity": null, "raman_active": true, "kinetic_energy": "H 94%", "motion": "bends H₂AsO₄ groups"}, {"frequency_cm-1": 1328, "symmetry": "Bu (⊥ b)", "relative_intensity": 3, "raman_active": false, "kinetic_energy": "H 94%", "motion": "bends H₂AsO₄ groups"}, {"frequency_cm-1": 1340, "symmetry": "Ag", "relative_intensity": null, "raman_active": true, "kinetic_energy": "H 95%", "motion": "bends H₂AsO₄ groups"}, {"frequency_cm-1": 1679, "symmetry": "Ag", "relative_intensity": null, "raman_active": true, "kinetic_energy": "H 94%", "motion": "bends H₂O groups"}, {"frequency_cm-1": 1681, "symmetry": "Bu (⊥ b)", "relative_intensity": 2, "raman_active": false, "kinetic_energy": "H 94%", "motion": "bends H₂O groups"}, {"frequency_cm-1": 2724, "symmetry": "Au (∥ b)", "relative_intensity": 100, "raman_active": false, "kinetic_energy": "H 93%", "motion": "stretches O–H"}, {"frequency_cm-1": 2748, "symmetry": "Bg", "relative_intensity": null, "raman_active": true, "kinetic_energy": "H 94%", "motion": "stretches O–H"}, {"frequency_cm-1": 2834, "symmetry": "Ag", "relative_intensity": null, "raman_active": true, "kinetic_energy": "H 92%", "motion": "stretches O–H"}, {"frequency_cm-1": 2969, "symmetry": "Bu (⊥ b)", "relative_intensity": 16, "raman_active": false, "kinetic_energy": "H 93%", "motion": "stretches O–H"}, {"frequency_cm-1": 3394, "symmetry": "Bu (⊥ b)", "relative_intensity": 22, "raman_active": false, "kinetic_energy": "H 94%", "motion": "stretches O–H"}, {"frequency_cm-1": 3397, "symmetry": "Ag", "relative_intensity": null, "raman_active": true, "kinetic_energy": "H 94%", "motion": "stretches O–H"}, {"frequency_cm-1": 3524, "symmetry": "Ag", "relative_intensity": null, "raman_active": true, "kinetic_energy": "H 94%", "motion": "stretches O–H"}, {"frequency_cm-1": 3529, "symmetry": "Bu (⊥ b)", "relative_intensity": 17, "raman_active": false, "kinetic_energy": "H 94%", "motion": "stretches O–H"}]}, "ground_state": {"method": "r²SCAN+rVV10", "program": "dft", "energy_above_hull_meV_per_atom": 0, "magnetic_order": "none"}, "notes_on_the_results": {"notes": ["The Born charges, as means over directions and each element's atoms, are 1.15 for Na, 0.67 for H, 3.00 for As and −1.37 for O. A line's dipole needn't follow from the mean Born charges, since their principal values run from 0.21 to 1.83 for H and from −2.11 to −0.85 for O.", "A proton lies in a short hydrogen bond, which harmonic vibrations describe poorly.", "The remaining notes are on the crystal's structure and ground state.", "Its volume ends 6% smaller than in the measured structure from which it began. The calculation leaves out thermal and zero-point expansion."]}, "run_times": {"this_property": ["r²SCAN+rVV10 finite-difference Γ-point phonons with their ground state (22 atoms, 48 k-points): 1.7 min on 16 vCPUs (AMD EPYC).", "r²SCAN DFPT permittivity and Born charges with their ground state (22 atoms, 48 k-points, further k-points of its own for the field's response): 9 s on 16 vCPUs (AMD EPYC).", "Together these used 30 vCPU-minutes."]}}